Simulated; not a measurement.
{"formula": "Ca3Al2As4", "space_group": "C2/c", "property": "large polarons", "method": {"name": "r²SCAN, by Fröhlich's model and Feynman's solution of it, from the band masses, the Born charges and the vibrations at Γ", "program": "dft", "known_error": "In our tests on six simple semiconductors and halides, the electrons' coupling lay within 20% of the value that follows from measurements in five (listed by Devreese, arXiv:cond-mat/0004497) and was half of it in CuCl (whose measured phonon we took from memory), and holes, edges of d or f bands and compounds of Pb, Bi or Po weren't tested."}, "notes": ["Spin–orbit coupling is left out. Where an edge is made of the levels of As, other than s levels, it can change that carrier's mass severalfold, and the other values change with the mass.", "Masses are in electron masses, at the polar phonons' energy from each band edge, and α is the Fröhlich coupling. The model leaves out short-range forces, which can trap a carrier whatever its α.", "The remaining notes are on the crystal's structure and ground state.", "The gap in r²SCAN is typically 20 to 30% too narrow, by our tests."], "caution": "Some of these results are doubtful; see the notes after them.", "structure": {"cell": {"a": 12.982, "b": 10.108, "c": 6.636, "beta": 90.79}, "sites": [["Ca", "4e", 0, 0.0988, 0.25], ["Ca", "8f", 0.1214, 0.372, 0.9758], ["Al", "8f", 0.2038, 0.1241, 0.5891], ["As", "8f", 0.1115, 0.3294, 0.4763], ["As", "8f", 0.1544, 0.088, 0.9381]], "relaxed_in": "r²SCAN", "starting_structure": "a calculated one from the Materials Project"}, "values": {"electron_frohlich_coupling": 1.68, "electron_polaron_binding_meV": 47, "electron_polaron_mass_m_e": 1.5, "hole_frohlich_coupling": 0.803, "hole_polaron_binding_meV": 22, "hole_polaron_mass_m_e": 0.38, "mean_longitudinal_polar_phonon_meV": 27}, "ground_state": {"method": "r²SCAN", "program": "dft", "energy_above_hull_meV_per_atom": 0, "magnetic_order": "none"}, "notes_on_the_results": {"notes": ["ε∞ is 8.44 and ε₀ is 17.7, and 1/ε∞ − 1/ε₀, as a mean over directions, is 0.0608. The longitudinal polar modes that screen most lie between 12 and 45 meV. One mean stands for them only roughly.", "Electrons, at Γ: the conductivity mass is 1.0, and α uses ⟨√m⟩² = 1.6. Summed over the polar modes, α is 1.68, and with a mean phonon of 28 meV the length √(ħ/2mω) is 9.4 Å. The polaron is bound by 47.4 meV, and its mass is 1.5. With the band's anisotropy, the coupling adds to the polaron's mass, to first order, as α = 2.27 would in a round band. By direction and band, the masses run from about 0.50 to 3.8 or more, so one mass stands for them only roughly. The band is no ellipsoid, and by a rough estimate its warping could change the polaron's mass by a tenth to a fifth.", "Holes, at Γ: the conductivity mass is 0.32, and α uses ⟨√m⟩² = 0.35. Summed over the polar modes, α is 0.80, and with a mean phonon of 28 meV the length √(ħ/2mω) is 19.8 Å. The polaron is bound by 22.3 meV, and its mass is 0.38. With the band's anisotropy, the coupling adds to the polaron's mass, to first order, as α = 1.05 would in a round band. By direction and band, the masses run from about 0.15 to 0.71 or more, so one mass stands for them only roughly.", "Each band within 0.12 eV of an edge is calculated out to 0.4 Å⁻¹ from it, and interpolated smoothly between the calculated directions. The conductivity mass is from the carriers' mean squared speed in those bands, by Boltzmann's weights. Their kT is set to two fifths of the phonons' energy, so that a parabolic band's current would be carried at that energy.", "For the coupling and the range of masses, a band is taken as a parabola in each direction, which understates α and the polaron's mass where it flattens further out. Where it doesn't reach the phonons' energy, the parabola is fitted where it comes nearest to that, and is rough. In the coupling, a split-off band counts by its Boltzmann factor at 300 K, or is left out if it's over 0.04 eV away and flat in some direction. A polaron's mass is the conductivity mass times the factor that Feynman's whole solution gives for the ellipsoid that best fits its band.", "With so narrow a calculated gap, ε∞ and a light band's mass can be far off, and the polarons' values with them."]}, "run_times": {"this_property": ["r²SCAN DFPT Γ-point phonons, permittivity and Born charges with their ground state (18 atoms, 54 k-points, further k-points of its own for the field's response): 3.0 min on 16 vCPUs (AMD EPYC).", "r²SCAN single point with band energies (18 atoms, 24 k-points, bands at 105 k-points): 3 s on one H100 GPU.", "Together these used 48 vCPU-minutes and 3 s of an H100."]}}